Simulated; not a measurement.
{"formula": "Cs2TlI4", "space_group": "I4/mmm", "property": "relaxed structure and formation energy", "method": {"name": "r²SCAN+rVV10", "program": "our DFT code"}, "notes": ["A learned potential took the relaxation's first steps, and DFT finished it. No distortion of lower symmetry was looked for, except any that an order of spins or orbitals brings, so the crystal may be unstable against one.", "The values with spin–orbit coupling rest on a further run, with no atom moved. All the others leave it out. In our tests on six compounds, our DFT code and VASP differed by 0.01 eV per atom on average in the coupling's effect on the formation energy.", "The hull is built from a list of measured and predicted phases of these elements, in the same method. Most of those were relaxed by a learned potential and then loosely by DFT, which in a few left the potential's cell as it was.", "Without spin–orbit coupling, which lowers free atoms of Tl, Pb, Bi and Po, the cohesive energy is too high.", "The states at the Fermi level are averaged over about 0.1 eV.", "A label such as I1 counts that element's sites, in the structure's order.", "The formation energy is relative to bcc Cs, hcp Tl and solid I₂.", "Our list of phases has no other structure of this formula, so none was compared."], "structure": {"cell": {"a": 6.016, "c": 19.376}, "sites": [["Cs", "4e", 0, 0, 0.3599], ["Tl", "2a", 0, 0, 0], ["I", "4c", 0, 0.5, 0], ["I", "4e", 0, 0, 0.1657]], "relaxed_in": "r²SCAN+rVV10", "before_relaxation": {"source": "a calculated one from the Alexandria database", "space_group": "I4/mmm", "cell": {"a": 6.193, "c": 19.734}, "sites": [["Cs", "4e", 0, 0, 0.3593], ["Tl", "2a", 0, 0, 0], ["I", "4c", 0, 0.5, 0], ["I", "4e", 0, 0, 0.1646]]}}, "values": {"formation_energy_eV_per_atom": -1.203, "energy_above_hull_meV_per_atom": 49, "cohesive_energy_eV_per_atom": 2.59, "band_gap_eV": 0.0, "states_at_fermi_level_per_eV_per_atom": 0.13, "unenhanced_sommerfeld_coefficient_mJ_per_K2_per_mol_of_atoms": 0.32, "density_g_per_cm3": 4.63, "volume_Å3_per_atom": 50.09, "magnetic_order": "none", "formation_energy_with_spin_orbit_eV_per_atom": -1.184, "band_gap_with_spin_orbit_eV": 0.0, "states_at_fermi_level_with_spin_orbit_per_eV_per_atom": 0.14, "dimensions_of_bonding": 3, "is_polar": false, "nearest_neighbours_Å": {"Tl–I": 3.01, "Cs–I": 3.76}, "neighbours": {"Cs": "9 I (1 at 3.76, 4 at 4.05 and 4 at 4.28 Å)", "Tl": "6 I (4 at 3.01 and 2 at 3.21 Å) [TlI₆ octahedron]", "I1": "2 Tl at 3.01 Å (180° apart) and 4 Cs at 4.05 Å", "I2": "1 Tl at 3.21 Å and 5 Cs (1 at 3.76 and 4 at 4.28 Å)"}, "lowest_mixture_of_other_formulas": [{"formula": "CsI", "space_group": "Pm-3m", "share_of_atoms": 0.429, "formation_energy_eV_per_atom": -1.802, "structure_is_from": "the Materials Project"}, {"formula": "CsI3", "space_group": "Pnma", "share_of_atoms": 0.286, "formation_energy_eV_per_atom": -0.954, "structure_is_from": "the Materials Project"}, {"formula": "TlI", "space_group": "Cmcm", "share_of_atoms": 0.286, "formation_energy_eV_per_atom": -0.724, "structure_is_from": "the Materials Project"}], "energy_above_that_mixture_meV_per_atom": 49}, "notes_on_the_results": {"notes": ["Through its 6 I, Tl shares corners with 4 Tl (Tl–I–Tl 180°). That count leaves out Cs.", "The relaxed crystal is itself among the listed phases, one from Alexandria.", "No moments survive from a start with parallel spins."], "on_the_method": {"known_error": "On compounds with a large volume per atom in our tests, it missed measured formation enthalpies by 0.06 eV per atom and volumes by 1.7% on average. Its competing phases and elements may have used any of our builds. Put on one zero, their energies agreed within 0.13 meV per atom in nine of ten, but about one magnetic run in fifty ended in another state."}}, "run_times": {"relaxation_and_ground_state": ["The learned potential PET-MAD, first guess at the structure, which DFT may not use (7 atoms): 19 s on 4 vCPUs (AMD EPYC).", "Our DFT code, r²SCAN+rVV10 single point, 3 runs (7 atoms): from 7 s (75 k-points, light settings) to 40 s (75 k-points, spin-polarised, light settings) on 4 vCPUs (Intel Xeon), summing to 73 s.", "Our DFT code, r²SCAN+rVV10 relaxation, 2 runs (7 atoms): 9 s (147 k-points, 6 steps) and 12 s (243 k-points, 5 steps) on 16 vCPUs (Intel Xeon).", "Our DFT code, r²SCAN+rVV10 single point with band energies (7 atoms, 147 k-points, bands at 65 k-points): 10 s on 16 vCPUs (Intel Xeon).", "Our DFT code, r²SCAN+rVV10 single point with density of states (7 atoms, 75 k-points, 600-point k-mesh for the density of states): 8 s on 16 vCPUs (Intel Xeon).", "Our DFT code, r²SCAN+rVV10+SOC single point with density of states (7 atoms, 75 k-points, 600-point k-mesh for the density of states): 23 s on 16 vCPUs (Intel Xeon).", "Together these used 23 vCPU-minutes."]}}